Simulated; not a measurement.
{"formula": "Y8GeP3Te4", "space_group": "R-3m", "property": "optical response and colour of a metal", "method": {"name": "r²SCAN+rVV10", "program": "dft", "known_error": "In our tests on 21 metals, its reflectance near 633 nm missed the measured one by 4 percentage points in the median, but by 19 to 28 in copper, TiN and AuAl₂, and in an earlier test by 38 in VN."}, "notes": ["The spectrum is that of independent particles, without local fields or spin–orbit coupling. The free electrons' damping isn't calculated, but taken as 0.1 eV. The transitions between bands are smeared by 0.1 eV, and their lifetimes, which would smooth peaks and dips, are left out.", "A reflectance is a flat surface's at normal incidence, and the colour is that of its mirror reflection in daylight. They and ε are means over polarisations. The film is free-standing and has that mean ε, and the sunlight is AM1.5G. The sphere is far smaller than the wavelength, and a value for a range is a mean over photon energy. The dip is the lowest clear local minimum from 390 to 750 nm, and its place is only rough.", "The lowest plasmon is taken as the first energy at which ε₁ rises through zero with an ε₂ under 2, or under 5 if that zero is sharp. The strongest peak of energy loss can lie far higher."], "values": {"unscreened_plasma_energy_of_free_electrons_eV": 3.65, "least_unscreened_plasma_energy_over_polarisations_eV": 2.67, "polarisation_of_plasmon_and_onset": "across c", "lowest_plasmon_eV": 1.24, "interband_onset_eV": null, "width_of_clear_window_above_plasmon_eV": 0.08, "reflectance_percent": {"450 nm": 31, "550 nm": 28, "633 nm": 30, "650 nm": 31}, "permittivity_at_633_nm": {"ε1": 6.0, "ε2": 7.3}, "dip_in_reflectance": {"wavelength_nm": 520, "reflectance_percent": 27}, "interband_ε2": {"0.5 eV": 2.0, "0.75 eV": 1.0, "1 eV": 0.94, "1.25 eV": 0.82, "1.5 eV": 5.3, "2 eV": 7.0, "3 eV": 8.3, "5 eV": 10}, "colour_CIELAB": {"L*": 61, "a*": 4, "b*": -3, "C*": 5}, "sunlight_absorbed_by_an_opaque_piece_percent": 63, "daylight_through_a_10_nm_film_percent": 52, "width_of_hyperbolic_range_eV": 0.33, "absorption_of_a_small_sphere_in_water_um2_per_um3": {"400 to 700 nm": 12, "700 to 1350 nm": 11}, "mean_interband_ε2_from_800_to_2500_nm": 1.5}, "structure": {"cell": {"a": 8.277, "c": 21.089}, "sites": [["Y", "6c", 0, 0, 0.2627], ["Y", "18h", 0.1659, 0.8341, 0.5951], ["Ge", "3a", 0, 0, 0], ["P", "9e", 0.5, 0, 0], ["Te", "3b", 0, 0, 0.5], ["Te", "9d", 0.5, 0, 0.5]], "relaxed_in": "r²SCAN+rVV10", "starting_structure": "a calculated one from the Alexandria database"}, "ground_state": {"method": "r²SCAN+rVV10", "program": "dft", "energy_above_hull_meV_per_atom": 9, "magnetic_order": "none"}, "notes_on_the_results": {"notes": ["The free electrons' plasma energy is 3.65 eV (4.1 across c and 2.7 along c). The plasmon is given for light polarised across c, where the crystal conducts best. With the transitions between bands, the lowest plasmon lies at 1.24 eV, where that polarisation's ε₁ rises through zero and ε₂, with the free electrons' part, is 1.8. By axis, the lowest plasmons are: 1.24 eV across c and 0.77 eV along c.", "Up to 8 eV, the mean ε₂ of the transitions between bands has local peaks of 7.8 at 1.8 eV and 10 at 4.8 eV. For light polarised across c, the ε₂ of the transitions between bands is already over 1 at 0.3 eV, the lowest energy that is looked at, so no onset is given. It stays under 1 from the plasmon up to 1.32 eV, which is a clear window of 0.08 eV, less than the transitions are smeared by.", "At 633 nm, depending on the polarisation, it reflects 28% across c and 35% along c, a contrast of 8 points by the unrounded values.", "Between 0.5 and 5 eV, a small sphere of it in water absorbs with its most prominent peak at 1.12 eV, where its cross-section for each volume is 35 μm² per μm³ and ε is −3.2 + 2.2i for the polarisation that absorbs most. The sphere's plasmon needs ε₁ near −3.5 and a small ε₂.", "From 0.83 eV to 1.16 eV the crystal is hyperbolic: ε₁ is negative for one polarisation and positive for another, and in both larger in size than ε₂. The loss matters least at 0.92 eV, where ε is −10 + 3.3i across c and 4.3 + 1.4i along c. Its lower end is set by the positive ε₁, and just beyond it ε is 1.6 + 1.8i along c. Its upper end is set by the negative ε₁, and just beyond it ε is −1.8 + 2.0i across c."]}, "run_times": {"this_property": ["r²SCAN+rVV10 single point with independent-particle optics (16 atoms, 162 k-points, 81-point k-mesh for the optics, 247 bands, k·p interpolation between the k-points): 44 s on 16 vCPUs (AMD EPYC)."]}}